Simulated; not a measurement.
{"formula": "EuZn2As2", "space_group": "P-3m1", "property": "electric field gradients and quadrupole couplings", "method": {"name": "r²SCAN", "program": "dft", "known_error": "In our tests on 74 crystals, none a known magnet or with a U, 83 quadrupole couplings lay typically 10% from the measured ones, but small ones can be far off, and in four salts with nearly degenerate d orbitals Fe's Mössbauer splittings were mostly 1.6 to 3 times too large."}, "notes": ["The gradients are for atoms at rest. Vzz is the tensor's principal value of largest size. A coupling is the size of eQVzz/h, for the isotope's tabulated quadrupole moment Q (Stone, IAEA, INDC(NDS)-0833, 2021).", "Spin–orbit coupling is left out, which can move the gradients at and beside Eu. In our tests it moved some heavy elements' by next to nothing, and Bi's in Bi₂Se₃ by over half.", "We haven't compared a gradient at Eu with measurement, so the known error doesn't cover it.", "The gradients are those of the magnetic state, whose order, uneven filling of the orbitals or slight distortion can give a site a gradient or an asymmetry that the structure's symmetry forbids. Where it makes a site's atoms differ, the largest is given. An NQR line leaves out the hyperfine field of that order, which would split it.", "The remaining notes are on the crystal's structure and ground state.", "r²SCAN can make the volume of a compound of divalent Eu 5% too small.", "r²SCAN can choose the wrong magnetic order in a metal."], "caution": "Some of these results are doubtful; see the notes after them.", "structure": {"cell": {"a": 4.205, "c": 7.07}, "sites": [["Eu", "1a", 0, 0, 0], ["Zn", "2d", "1/3", "2/3", 0.3673], ["As", "2d", "1/3", "2/3", 0.7334]], "relaxed_in": "r²SCAN", "starting_structure": "a calculated one from the Materials Project"}, "values": {"sites": {"Eu": {"Vzz_1e21_V_per_m2": -0.7, "asymmetry": 0.0, "isotope": "151Eu", "quadrupole_coupling_size_MHz": 15.3, "highest_NQR_line_MHz": 4.59}, "Zn": {"Vzz_1e21_V_per_m2": 0.55, "asymmetry": 0.0, "isotope": "67Zn", "quadrupole_coupling_size_MHz": 1.62, "highest_NQR_line_MHz": 0.487}, "As": {"Vzz_1e21_V_per_m2": -2.94, "asymmetry": 0.0, "Vzz_axis": "along c (towards a neighbouring Zn)", "isotope": "75As", "quadrupole_coupling_size_MHz": 22.1, "highest_NQR_line_MHz": 11.1}}}, "ground_state": {"method": "r²SCAN", "program": "dft", "energy_above_hull_meV_per_atom": 0, "magnetic_order": "ferromagnetic", "kind_of_order_is_decided_in_this_method": false}, "notes_on_the_results": {"notes": ["By Löwdin's projections, As's p orbital along the axis of Vzz holds 1.50 electrons, and the two across it 1.46 each on average. These counts move charge from anions to cations, so they compare only between sites with like neighbours, and to about 0.03 electron. In our tests an imbalance of under 0.2 electron followed the gradient poorly.", "At Eu and Zn, a coarser mesh of k-points may change the gradient by up to a quarter, or by 0.04 × 10²¹ V/m² where it is small.", "The remaining notes are on the crystal's structure and ground state.", "Learned potentials relaxed some other structures of this formula and put them higher, and DFT didn't calculate them, so one may still be lower.", "The magnetic order is undecided, since the lowest states are too close to rank with confidence.", "r²SCAN puts europium's filled 4f states too high, which often closes a gap, and then makes its magnetic order unreliable. In that functional the crystal's electrons nearly fill whole bands, so the real one may well be a semiconductor."]}, "run_times": {"this_property": ["r²SCAN single point with electric field gradients, 2 runs (5 atoms, spin-polarised): 22 s (2,025 k-points) and 43 s (4,356 k-points) on 16 vCPUs (AMD EPYC).", "r²SCAN single point (5 atoms, 1,176 k-points, spin-polarised): 63 s on 4 vCPUs (AMD EPYC).", "Together these used 22 vCPU-minutes."]}}